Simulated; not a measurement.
{"formula": "FeCoIr3", "space_group": "R3m", "property": "optical response and colour of a metal", "method": {"name": "r²SCAN", "program": "dft", "known_error": "In our tests on 21 metals, its reflectance near 633 nm missed the measured one by 4 percentage points in the median, but by 19 to 28 in copper, TiN and AuAl₂, and in an earlier test by 38 in VN."}, "notes": ["The spectrum is that of independent particles, without local fields or spin–orbit coupling. The free electrons' damping isn't calculated, but taken as 0.1 eV. The transitions between bands are smeared by 0.1 eV, and their lifetimes, which would smooth peaks and dips, are left out.", "A reflectance is a flat surface's at normal incidence, and the colour is that of its mirror reflection in daylight. They and ε are means over polarisations. The film is free-standing and has that mean ε, and the sunlight is AM1.5G. The sphere is far smaller than the wavelength, and a value for a range is a mean over photon energy.", "These are the figures of the magnetic order that is given, and can change much with that order. The plasma energy and colour can be far off if the moments are false.", "The lowest plasmon is taken as the first energy at which ε₁ rises through zero with an ε₂ under 2, or under 5 if that zero is sharp.", "The remaining notes are on the crystal's structure and ground state.", "r²SCAN puts the magnetic metals Cr, Fe and Co too low in energy beside many of their compounds, so one that has been made can seem unstable, most of all where that element is among its competing phases.", "r²SCAN can give a metal moments that are too large, or that the real one lacks, and can choose the wrong order."], "structure": {"cell": {"a": 2.682, "c": 32.022}, "sites": [["Fe", "3a", 0, 0, 0], ["Co", "3a", 0, 0, 0.2018], ["Ir", "3a", 0, 0, 0.3989], ["Ir", "3a", 0, 0, 0.6006], ["Ir", "3a", 0, 0, 0.8041]], "relaxed_in": "r²SCAN", "starting_structure": "a calculated one from the Alexandria database"}, "values": {"unscreened_plasma_energy_of_free_electrons_eV": 6.29, "least_unscreened_plasma_energy_over_polarisations_eV": 3.39, "polarisation_of_plasmon_and_onset": "across c", "lowest_plasmon_eV": null, "interband_onset_eV": null, "reflectance_percent": {"450 nm": 66, "550 nm": 71, "633 nm": 75, "650 nm": 75}, "permittivity_at_633_nm": {"ε1": -21, "ε2": 30}, "interband_ε2": {"0.5 eV": 145, "0.75 eV": 95, "1 eV": 73, "1.25 eV": 58, "1.5 eV": 48, "2 eV": 28, "3 eV": 18, "5 eV": 6.5}, "plasmonic_quality_−ε1/ε2_at_633_nm": 0.7, "colour_CIELAB": {"L*": 88, "a*": 1, "b*": 4, "C*": 4}, "sunlight_absorbed_by_an_opaque_piece_percent": 25, "daylight_through_a_10_nm_film_percent": 14, "width_of_hyperbolic_range_eV": 0.0, "absorption_of_a_small_sphere_in_water_um2_per_um3": {"400 to 700 nm": 9.9, "700 to 1350 nm": 2.1}, "mean_interband_ε2_from_800_to_2500_nm": 78}, "ground_state": {"method": "r²SCAN", "program": "dft", "energy_above_hull_meV_per_atom": 81, "magnetic_order": "ferrimagnetic"}, "notes_on_the_results": {"notes": ["The free electrons' plasma energy is 6.29 eV (7.3 across c and 3.4 along c). The plasmon is given for light polarised across c, where the crystal conducts best. That polarisation's ε₁ first rises through zero at 7.72 eV, but with an ε₂ of 3.5 that is too damped to count as a plasmon. With such a loss a zero counts only if its width is under a fifth of its energy, and this one's width is 2.77 eV. That polarisation has no plasmon up to 24 eV.", "For light polarised across c, the ε₂ of the transitions between bands is already over 1 at 0.3 eV, the lowest energy that is looked at, so no onset is given.", "At 633 nm, depending on the polarisation, it reflects 77% across c and 69% along c, a contrast of 8 points.", "The absorption of a small sphere of it in water has no strong, clear peak between 0.5 and 5 eV, but rises to 75 μm² per μm³ by 5 eV. The sphere's plasmon needs ε₁ near −3.5 and a small ε₂.", "From 7.72 eV to 8 eV, the highest that is looked at, ε₁ is negative for one polarisation and positive for another, and that is the widest of several such stretches. But to count as hyperbolic it has to be larger in size than ε₂ in both, and no such range is 0.05 eV wide. Within that stretch it comes nearest at 7.80 eV, where ε is 0.14 + 3.8i across c and −0.33 + 3.9i along c."]}, "run_times": {"this_property": ["r²SCAN single point with independent-particle optics (5 atoms, 1,568 k-points, 93 bands, k·p interpolation between the k-points, spin-polarised): 3.8 min on 4 vCPUs (AMD EPYC)."]}}